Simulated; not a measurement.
{"formula": "YHfNi2P2", "space_group": "P6_3/mmc", "property": "orbital make-up of the electronic states", "method": {"name": "r²SCAN, with Löwdin's projections of the states", "program": "our DFT code", "known_error": "In our tests on 61 crystals, our DFT code and VASP agreed within 0.05 eV on a centre and 1 point on a share nine times in ten, but another choice of orbitals often changes a share by 10 to 60% of itself, and typically moves a centre by 0.1 eV, or by 0.3 for an early metal's d and 0.7 for a metal's p."}, "notes": ["Our DFT code projects the states on free atoms' orbitals, made orthogonal by Löwdin's method, and our own script averages over energy, so counts and shares are approximate.", "A shell's centre is the mean energy of the middle 80% of its filled states, over all its element's atoms, and its marks are the means around their 10% and 90% points. Its count includes its share of the bonds, so a formally empty shell has one too.", "Energies are from the Fermi level, and states are counted down to −12 eV, or −17 for Y 4d, Hf 5d and P 3p. A shell may have gaps between its marks, so its centre is a mean and needn't be a level. Weight in a distant band can pull a mark far out, and the centre too.", "Densities of states are of both spins, and are converged to about 5%, except beside narrow peaks and in dips. Those at the Fermi level are averaged over about 0.1 eV, so beside a steep edge they take in its tail.", "The rest of the states lies in shells that aren't named, such as most elements' outer s, or in no orbital, as between the atoms. Most metals' empty p shells aren't projected on, so their neighbours' counts and shares take in part of that weight.", "The d shell of Y is wide enough to take in part of the neighbours' states, so its weight in the filled states and at the Fermi level can be too high.", "These states are calculated without spin–orbit coupling, which would split Hf 5d."], "values": {"filled_shells": {"Y 4d": {"electrons_per_atom": 2.2, "centre_eV": -2.81, "lower_mark_eV": null, "upper_mark_eV": -0.3}, "Hf 5d": {"electrons_per_atom": 3.1, "centre_eV": -3.06, "lower_mark_eV": null, "upper_mark_eV": -0.4}, "Ni 3d": {"electrons_per_atom": 8.9, "centre_eV": -2.48, "lower_mark_eV": -4.6, "upper_mark_eV": -1.2}, "P 3p": {"electrons_per_atom": 3.9, "centre_eV": -4.48, "lower_mark_eV": -6.4, "upper_mark_eV": -1.3}}, "states_at_the_fermi_level_per_eV_per_atom": 0.4, "mean_states_per_eV_per_atom_in_ranges_from_the_fermi_level": {"−1.5 to 0 eV": 0.7, "−0.3 to 0 eV": 0.41, "0 to 0.3 eV": 0.4, "0 to 1.5 eV": 0.32}, "shares_at_the_fermi_level_percent": {"Y 4d": 32, "Ni 3d": 24, "Hf 5d": 23, "P 3p": 8, "the rest": 13}, "states_at_the_fermi_level_per_eV_per_atom_of_its_element": {"Y 4d": 0.76, "Hf 5d": 0.54, "Ni 3d": 0.29, "P 3p": 0.093}}, "structure": {"cell": {"a": 3.777, "c": 15.14}, "sites": [["Y", "2b", 0, 0, 0.25], ["Hf", "2a", 0, 0, 0], ["Ni", "4f", "1/3", "2/3", 0.1131], ["P", "4f", "1/3", "2/3", 0.6187]], "relaxed_in": "r²SCAN", "starting_structure": "a calculated one, made by putting other elements into a structure from the Materials Project or the Crystallography Open Database and relaxing it with the learned potential PET-OMat"}, "ground_state": {"method": "r²SCAN", "program": "our DFT code", "energy_above_hull_meV_per_atom": 5, "magnetic_order": "none"}, "notes_on_the_results": {"notes": ["Part of Y 4d lies far down, among the s bands, which pull its lower mark down to −8.8 eV, so that isn't given as a value.", "Part of Hf 5d lies far down, among the s bands, which pull its lower mark down to −8.3 eV, so that isn't given as a value.", "Within 1.5 eV of the Fermi level the density of states, per eV and atom and averaged over about 0.1 eV, is highest (1.24) at −1.30 eV. Within 1.5 eV of the Fermi level it is lowest (0.083) at +1.45 eV."]}, "run_times": {"this_property": ["Our DFT code, r²SCAN single point with density of states (12 atoms, 363 k-points, 2,000-point k-mesh for the density of states): 16 s on 16 vCPUs (AMD EPYC)."]}}